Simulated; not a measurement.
{"formula": "SrNi2GeP", "space_group": "I4mm", "property": "optical response and colour of a metal", "method": {"name": "r²SCAN", "program": "dft", "known_error": "In our tests on 21 metals, its reflectance near 633 nm missed the measured one by 4 percentage points in the median, but by 19 to 28 in copper, TiN and AuAl₂, and in an earlier test by 38 in VN."}, "notes": ["The spectrum is that of independent particles, without local fields or spin–orbit coupling. The free electrons' damping isn't calculated, but taken as 0.1 eV. The transitions between bands are smeared by 0.1 eV, and their lifetimes, which would smooth peaks and dips, are left out.", "A reflectance is a flat surface's at normal incidence, and the colour is that of its mirror reflection in daylight. They and ε are means over polarisations. The film is free-standing and has that mean ε, and the sunlight is AM1.5G. The sphere is far smaller than the wavelength, and a value for a range is a mean over photon energy. The dip is the lowest clear local minimum from 390 to 750 nm, and its place is only rough.", "The lowest plasmon is taken as the first energy at which ε₁ rises through zero with an ε₂ under 2, or under 5 if that zero is sharp. The strongest peak of energy loss can lie far higher. Over 8 eV ε₁ often grazes zero, so the plasmon can be many eV wide, and another zero could have counted. Its energy hasn't been tested against measurement."], "structure": {"cell": {"a": 4.036, "c": 10.392}, "sites": [["Sr", "2a", 0, 0, 0], ["Ni", "4b", 0, 0.5, 0.2404], ["Ge", "2a", 0, 0, 0.3563], ["P", "2a", 0, 0, 0.6445]], "relaxed_in": "r²SCAN", "starting_structure": "a calculated one from the Open Quantum Materials Database"}, "values": {"unscreened_plasma_energy_of_free_electrons_eV": 4.79, "least_unscreened_plasma_energy_over_polarisations_eV": 4.62, "polarisation_of_plasmon_and_onset": "none, as they are those of the mean ε", "lowest_plasmon_eV": 15.59, "interband_onset_eV": null, "reflectance_percent": {"450 nm": 33, "550 nm": 50, "633 nm": 58, "650 nm": 58}, "permittivity_at_633_nm": {"ε1": -5.4, "ε2": 13}, "dip_in_reflectance": {"wavelength_nm": 440, "reflectance_percent": 33}, "interband_ε2": {"0.5 eV": 28, "0.75 eV": 22, "1 eV": 14, "1.25 eV": 15, "1.5 eV": 19, "2 eV": 12, "3 eV": 7.9, "5 eV": 6.7}, "plasmonic_quality_−ε1/ε2_at_633_nm": 0.43, "colour_CIELAB": {"L*": 76, "a*": 1, "b*": 18, "C*": 18}, "sunlight_absorbed_by_an_opaque_piece_percent": 45, "daylight_through_a_10_nm_film_percent": 41, "width_of_hyperbolic_range_eV": 0.0, "absorption_of_a_small_sphere_in_water_um2_per_um3": {"400 to 700 nm": 25, "700 to 1350 nm": 7.8}, "mean_interband_ε2_from_800_to_2500_nm": 19}, "ground_state": {"method": "r²SCAN", "program": "dft", "energy_above_hull_meV_per_atom": 24, "magnetic_order": "none"}, "notes_on_the_results": {"notes": ["The free electrons' plasma energy is 4.79 eV (4.9 across c and 4.6 along c). The mean ε₁ first rises through zero at 2.59 eV, but with an ε₂ of 7.6 that is too damped to count as a plasmon. The lowest zero that is sharp, or has little loss, is the plasmon at 15.59 eV.", "Up to 8 eV, the mean ε₂ of the transitions between bands has local peaks of 19 at 1.5 eV and 7.0 at 7.4 eV. It is already over 1 at 0.3 eV, the lowest energy that is looked at, so no onset is given. A clear window, in which it stays under 1 just above the plasmon, is looked for only where the plasmon lies under 5 eV.", "At 633 nm, by axis, ε is −3.8 + 14i across c and −8.4 + 9.8i along c. Depending on the polarisation, it reflects 54% across c and 65% along c, a contrast of 10 points by the unrounded values.", "Between 0.5 and 5 eV, a small sphere of it in water absorbs with its most prominent peak at 2.40 eV, where its cross-section for each volume is 35 μm² per μm³ and ε is −2.3 + 4.1i for the polarisation that absorbs most. By 5 eV that cross-section has risen further, to 55. The sphere's plasmon needs ε₁ near −3.5 and a small ε₂.", "From 5.31 eV to 6.02 eV, ε₁ is negative for one polarisation and positive for another, and that is the widest of several such stretches. But to count as hyperbolic it has to be larger in size than ε₂ in both, and no such range is 0.05 eV wide. Within that stretch it comes nearest at 5.68 eV, where ε is 0.68 + 5.7i across c and −1.2 + 6.2i along c."]}, "run_times": {"this_property": ["r²SCAN single point with independent-particle optics (5 atoms, 864 k-points, 41 empty bands, k·p interpolation between the k-points): 6.9 min on 4 vCPUs (AMD EPYC)."]}}